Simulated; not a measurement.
{"formula": "MgIrGa4", "space_group": "C2/m", "property": "Mössbauer parameters", "of": {"nucleus": "193Ir"}, "method": {"name": "r²SCAN", "program": "dft", "known_error": "These runs use's own PAW data, which differ from the ground state's."}, "notes": ["Spin–orbit coupling is left out, which can move the gradients at and beside Ir. In our tests it moved some heavy elements' by next to nothing, and Bi's in Bi₂Se₃ by over half.", "Where the asymmetry is near 1, the signs and Vzz's axis say little."], "caution": "Some of these results are doubtful; see the notes after them.", "structure": {"cell": {"a": 12.779, "b": 4.33, "c": 7.492, "beta": 100.84}, "sites": [["Mg", "4i", 0.1454, 0, 0.7318], ["Ir", "2a", 0, 0, 0], ["Ir", "2d", 0, 0.5, 0.5], ["Ga", "4i", 0.0747, 0, 0.3481], ["Ga", "4i", 0.2087, 0, 0.0926], ["Ga", "4i", 0.2959, 0, 0.4568], ["Ga", "4i", 0.4679, 0, 0.1538]], "relaxed_in": "r²SCAN", "starting_structure": "a calculated one from the Alexandria database"}, "values": {"sites": {"Ir1": {"isomer_shift_mm_per_s": 0.17, "quadrupole_splitting_mm_per_s": -1.49, "Vzz_1e21_V_per_m2": -8.56, "asymmetry": 0.91, "Vzz_axis": "along b"}, "Ir2": {"isomer_shift_mm_per_s": -0.15, "quadrupole_splitting_mm_per_s": -1.28, "Vzz_1e21_V_per_m2": -8.17, "asymmetry": 0.35, "Vzz_axis": "towards a neighbouring Ga"}}, "mean_isomer_shift_mm_per_s": 0.01}, "ground_state": {"method": "r²SCAN", "program": "dft", "energy_above_hull_meV_per_atom": 89, "magnetic_order": "none"}, "notes_on_the_results": {"notes": ["The parameters are for atoms at rest. Velocities are for the γ ray of 73 keV. The splitting has the sign of eQVzz, for the ground level's tabulated quadrupole moment Q of +751 mb (Stone, IAEA, INDC(NDS)-0833, 2021). A site's number counts its element's sites in the structure's order.", "At Ir1, a coarser mesh of k-points changes the quadrupole splitting by 0.10 mm/s.", "At Ir2, a coarser mesh of k-points changes the quadrupole splitting by 0.11 mm/s.", "By Löwdin's projections in the DFT code, Ir1's d orbitals hold 8.16 electrons, and dxy + dx²−y² − (dxz + dyz)/2 − dz² is 0.00, with z along the axis of Vzz; Ir2's d orbitals hold 8.19 electrons, and dxy + dx²−y² − (dxz + dyz)/2 − dz² is −0.02, with z along the axis of Vzz. These counts move charge from anions to cations, so they compare only between sites with like neighbours, and to about 0.03 electron. A positive imbalance makes Vzz more positive, but uneven p orbitals, which aren't counted, often outweigh it.", "The isomer shift is against Ir metal, from the density at the nucleus by a straight line that is fitted to the measured shifts of 7 sites. So few sites make the known error itself unsure, and five of them are complex ions, which we calculated in salts of our own choice."]}, "run_times": {"this_property": ["r²SCAN single point with electric field gradients (12 atoms, 960 k-points): 56 s on 4 vCPUs (Intel Xeon).", "r²SCAN single point with electric field gradients on a coarser k-mesh as a check (12 atoms, 480 k-points): 39 s on 4 vCPUs (Intel Xeon).", "r²SCAN single point (12 atoms, 480 k-points): 27 s on 16 vCPUs (Intel Xeon).", "Together these used 14 vCPU-minutes."]}}